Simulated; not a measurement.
{"formula": "ZrGe3", "space_group": "Cmcm", "property": "electric field gradients and quadrupole couplings", "method": {"name": "r²SCAN", "program": "dft", "known_error": "In our tests on 74 crystals, 83 quadrupole couplings of various elements lay typically 10% from the measured ones, and within 25% four times in five, though small ones can be far off."}, "notes": ["The gradients are for atoms at rest. Vzz is the tensor's principal value of largest size. A coupling is the size of eQVzz/h, for the isotope's tabulated quadrupole moment Q (Stone, IAEA, INDC(NDS)-0833, 2021). A site's number counts its element's sites in the structure's order."], "caution": "Some of these results are doubtful; see the notes after them.", "structure": {"cell": {"a": 3.867, "b": 19.774, "c": 3.842}, "sites": [["Zr", "4c", 0, 0.0833, 0.25], ["Ge", "4c", 0, 0.4562, 0.25], ["Ge", "4c", 0, 0.6878, 0.25], ["Ge", "4c", 0, 0.8122, 0.25]], "relaxed_in": "r²SCAN", "starting_structure": "a calculated one from the Alexandria database"}, "values": {"sites": {"Zr": {"Vzz_1e21_V_per_m2": -1.26, "asymmetry": 0.02, "isotope": "91Zr", "quadrupole_coupling_size_MHz": 5.38, "highest_NQR_line_MHz": 1.61}, "Ge1": {"Vzz_1e21_V_per_m2": 10.1, "asymmetry": 0.69, "Vzz_axis": "along b", "isotope": "73Ge", "quadrupole_coupling_size_MHz": 48.1, "highest_NQR_line_MHz": 7.69}, "Ge2": {"Vzz_1e21_V_per_m2": -6.54, "asymmetry": 0.91, "Vzz_axis": "along b (towards a neighbouring Ge)", "isotope": "73Ge", "quadrupole_coupling_size_MHz": 31.0, "highest_NQR_line_MHz": 4.8}, "Ge3": {"Vzz_1e21_V_per_m2": 6.48, "asymmetry": 0.9, "Vzz_axis": "along a", "isotope": "73Ge", "quadrupole_coupling_size_MHz": 30.7, "highest_NQR_line_MHz": 4.76}}}, "ground_state": {"method": "r²SCAN", "program": "dft", "energy_above_hull_meV_per_atom": 99, "magnetic_order": "none"}, "notes_on_the_results": {"notes": ["By Löwdin's projections, Ge1's p orbital along the axis of Vzz holds 0.84 electrons, and the two across it 1.01 each on average; Ge2's p orbital along the axis of Vzz holds 0.95 electrons, and the two across it 0.86 each on average; Ge3's p orbital along the axis of Vzz holds 0.84 electrons, and the two across it 0.91 each on average. These counts move charge from anions to cations, so they compare only between sites with like neighbours, and to about 0.03 electron. In our tests an imbalance of under 0.2 electron followed the gradient poorly.", "At Zr, a coarser mesh of k-points may change the gradient by up to a quarter, or by 0.04 × 10²¹ V/m² where it is small.", "Where the asymmetry is near 1, Vzz's sign and axis say little."]}, "run_times": {"this_property": ["r²SCAN single point with electric field gradients, 2 runs (8 atoms): 11 s (1,512 k-points) and 19 s (2,700 k-points) on 16 vCPUs (AMD EPYC).", "r²SCAN single point (8 atoms, 640 k-points): 32 s on 4 vCPUs (AMD EPYC).", "Together these used 10 vCPU-minutes."]}}